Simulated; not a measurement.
{"formula": "LaFe2Ga3", "space_group": "Cmcm", "property": "magnetic ground state among collinear orders", "method": {"name": "r²SCAN", "program": "dft", "known_error": "On metals of V to Ni other than oxides and halides in our tests, it told rightly whether a magnet has a net moment or is an antiferromagnet in 82 of 96, made strong magnets' net moments 14% too large on average, and gave moments to 13 of 22 that have no magnetic order. Its competing phases and elements may have used any of our builds. Put on one zero, their energies agreed within 0.13 meV per atom in nine of ten, but about one magnetic run in fifty ended in another state."}, "notes": ["The moments are spins alone, and a site's is that within a sphere whose radius is about 0.4 of its atom's shortest bond.", "r²SCAN puts the magnetic metals Cr, Fe and Co too low in energy beside many of their compounds, so one that has been made can seem unstable, most of all where that element is among its competing phases.", "Plain r²SCAN's moments in the antiferromagnetic metals that we tested were about right where the measured ones are large, but 1 to 2 μB too high where those are about 2 μB or less. Plain r²SCAN also gives moments, small or large, to many metals that have no magnetic order."], "caution": "Some of these results are doubtful; see the notes after them.", "values": {"magnetic_order": "antiferromagnetic", "kind_of_order_is_decided_in_this_method": true, "net_moment_μB_per_formula_unit": 0.0, "site_moments_μB": {"Fe": [2.55, -2.55]}, "list_of_orders": [{"order": "spins opposed in none of the Fe–Fe pairs at 2.52 Å, half at 4.19 Å and all at 4.31 Å", "energy_meV_per_magnetic_atom": -49}, {"order": "the ground state's order (spins opposed in none of the Fe–Fe pairs at 2.52 Å, all at 4.19 Å and all at 4.31 Å)", "energy_meV_per_magnetic_atom": -47}, {"order": "spins opposed in none of the Fe–Fe pairs at 2.52 Å, none at 4.19 Å and all at 4.31 Å", "energy_meV_per_magnetic_atom": -40}, {"order": "spins opposed in none of the Fe–Fe pairs at 2.52 Å, all at 4.19 Å and none at 4.31 Å", "energy_meV_per_magnetic_atom": -31}, {"order": "parallel spins", "energy_meV_per_magnetic_atom": 0}, {"order": "spins opposed in all of the Fe–Fe pairs at 2.52 Å, all at 4.19 Å and all at 4.31 Å", "energy_meV_per_magnetic_atom": 192}]}, "structure": {"cell": {"a": 10.18, "b": 8.16, "c": 5.128}, "sites": [["La", "4c", 0, 0.1774, 0.25], ["Fe", "8e", 0.2934, 0, 0], ["Ga", "4c", 0, 0.5662, 0.25], ["Ga", "8g", 0.1932, 0.7759, 0.25]], "relaxed_in": "r²SCAN", "starting_structure": "a calculated one from the Alexandria database"}, "ground_state": {"method": "r²SCAN", "program": "dft", "energy_above_hull_meV_per_atom": 114}, "notes_on_the_results": {"notes": ["By their coarse meshes of k-points, the list's energies can be several meV off.", "Spins are parallel out to 2.56 Å, and opposed in all of the Fe–Fe pairs at 4.17 Å and in all at 4.21 Å. The spins form alternating (110) layers, 2.6 to 3.7 Å apart.", "This is the lowest state found from 23 collinear starts. The list's distances and energies, per Fe, are from rougher runs with fewer k-points, on the structure relaxed from parallel spins. With the two compared states relaxed and with the full k-points, this state lies 82 meV per Fe below parallel spins. The order that is lowest in the list ends 1.5 meV per Fe above this one. The list leaves out further states, from −20 up."]}}